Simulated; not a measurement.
{"material": "amorphous SiO₂/largely crystalline HfO₂ with an oxide layer of 75% Pb and 25% Ta", "family": "dipole layers between amorphous silica and largely crystalline hafnia", "design": {"dopant": "Pb", "codopant": "Ta", "share": 25}, "added_cations_1e14_per_cm2": {"Pb": 5.44, "Ta": 1.81}, "method": "Learned potentials made this structure. NEP89 quenched the two films, and PET-MAD relaxed them, and then, with every mass set to 25 u, melted the middle of the stack at 5000 K, held it at 3200 K for 4.5 ps, cooled it to 1400 K in 9 ps and then to 100 K, and relaxed it. r²SCAN at 500 eV (PAW, Γ point, dipole correction) then relaxed it for up to 12 steps, towards 0.12 eV/Å. Atoms tagged 0 stayed where the potentials put them, and those tagged 2 moved as one body. The undoped stacks' and crystalline oxides' values were calculated beforehand in the DFT code, with the same PAW files. A threshold shift is the vacuum step of a blank, which is the same stack with a layer of HfO₂, less this stack's.", "check_against_measurements": "This method missed its check: for six elements, differences between mean shifts were 0.32 V off, where 0.25 was allowed and predicting no change gives 0.44. That supports a large change's direction, and not its size. The other quantities are unchecked. No measured shift was compared for Pb.", "limits": "There is no silicon channel, gate metal or fixed charge, and the layer was put at the interface by hand. The potentials have no explicit long-range electrostatics. PET-MAD's energies favour large dipoles more than r²SCAN's do, so it probably exaggerates differences between layers. The slab's free faces can set its gap. The melt's height is fixed by an assumed volume for each oxide, which the added thickness mostly repeats.", "note": "This is one small glass. Its step scatters from glass to glass by 0.6 to 1.2 V, depending on the layer, so only the mean of many is a prediction. A state's shares are as the DFT code divides it among the atoms, and another division would give other shares.", "zero_of_the_shifts": "The blank only adds HfO₂ to HfO₂, which should shift nothing, yet its vacuum step lies 0.26 ± 0.05 V from that of the stack with no layer, for an unknown cause. So the zero of these shifts is unsure by about that much, and those from the blank were mostly more negative than the measured ones.", "threshold_shift_of_all_cells_V": {"mean": -0.718, "standard_error": 0.073, "cells": 128, "mean_from_the_stack_with_no_layer": -0.453}, "r2SCAN": {"vacuum_step_hafnia_less_silica_eV": 1.084, "slab_gap_eV": 1.274, "highest_filled_state_shares": {"O": 0.75, "Si": 0.0, "Hf": 0.03, "Ta": 0.0, "Pb": 0.21}, "lowest_empty_state_shares": {"O": 0.36, "Si": 0.03, "Hf": 0.0, "Ta": 0.0, "Pb": 0.61}, "threshold_shift_V": -2.502, "largest_force_left_eV_per_angstrom": 0.664, "dopants": {"Pb": {"effective_coordination_number": 3.72, "oxygen_bond_angstrom": 2.379, "share_of_its_oxygens_on_Si": 0.44, "share_of_its_oxygens_on_Hf": 0.5}, "Ta": {"effective_coordination_number": 4.99, "oxygen_bond_angstrom": 1.948, "share_of_its_oxygens_on_Si": 0.36, "share_of_its_oxygens_on_Hf": 0.55}}, "Si_O_Si_bridges": 44, "oxygens_on_one_Si": 8, "O_O_bonds": 0}, "structure_from_the_learned_potentials": {"cell_angstrom": [10.5, 10.5, 30.0], "elements": "O O O O O O Si O O O O O Si Si O O Si O O Si O O Si Si O O O Si O Si Si O O O O O Si O O O Si O O Si Si Si O Si Si Si Si Si O O Si Si O O O O O Si O O Si O O O O O O O Hf O Hf Hf O Hf Hf Hf O Hf O O O O O O O Hf Hf O Hf Hf O O O O Hf O O O Hf O O O O Hf O O O O O Hf O O O Hf Hf Hf O Hf O O O Hf Hf O O O O O O O O O O Hf Hf O O O Hf O O O Ta O O Pb Pb O O Pb O Pb O Pb O Pb O O Ta", "tags": "1101110100001111010000111111010101100110101000101111100111111001100000012111212122221221212121112122112121121112211121111222212211221222212111221111111111111111111", "positions_angstrom": [[10.225, 6.368, 11.694], [2.384, 1.588, 16.301], [5.738, 10.232, 6.475], [5.433, 4.461, 13.415], [1.548, 4.106, 15.773], [4.317, 3.112, 9.015], [6.43, 6.566, 7.704], [1.453, 8.444, 12.189], [1.25, 0.537, 7.589], [0.655, 1.933, 5.468], [3.642, 8.702, 6.914], [6.142, 5.999, 9.225], [6.188, 3.007, 13.294], [5.084, 6.726, 10.214], [10.081, 1.307, 9.245], [5.593, 9.754, 12.729], [0.728, 7.141, 8.105], [2.25, 1.856, 9.669], [9.621, 7.134, 5.558], [8.644, 1.46, 8.443], [10.139, 5.967, 7.862], [3.02, 0.403, 5.796], [4.38, 5.589, 12.971], [1.829, 4.089, 14.162], [8.643, 1.098, 11.552], [9.37, 3.794, 11.364], [0.601, 0.421, 12.054], [1.763, 9.992, 12.673], [0.461, 9.756, 5.363], [5.897, 8.149, 12.656], [0.999, 1.764, 8.625], [4.335, 5.644, 11.251], [2.16, 6.698, 7.452], [0.894, 7.459, 9.704], [6.936, 3.066, 11.861], [4.944, 6.432, 6.989], [1.363, 0.512, 5.972], [7.896, 2.482, 9.473], [2.261, 2.538, 13.851], [7.773, 0.113, 8.217], [3.945, 1.596, 9.411], [8.379, 9.39, 6.046], [7.079, 2.687, 14.582], [7.14, 9.61, 7.103], [4.124, 10.233, 6.853], [3.674, 7.267, 7.624], [5.079, 1.763, 13.165], [10.28, 2.947, 6.453], [0.256, 7.826, 11.202], [9.542, 10.379, 12.158], [1.606, 1.408, 14.855], [8.264, 2.604, 11.075], [9.61, 8.993, 11.191], [0.056, 8.493, 7.509], [9.87, 8.713, 6.056], [4.699, 0.518, 12.191], [2.963, 5.153, 13.607], [1.84, 10.362, 14.285], [4.755, 7.134, 13.334], [9.106, 10.026, 13.635], [0.542, 4.425, 13.267], [9.252, 5.818, 6.506], [8.962, 2.128, 6.991], [5.802, 7.857, 11.055], [9.766, 4.983, 12.447], [9.746, 4.379, 5.862], [3.961, 7.389, 9.219], [6.796, 8.162, 7.767], [7.65, 5.815, 6.911], [4.055, 0.388, 8.346], [0.745, 3.134, 7.768], [4.822, 1.086, 10.668], [5.191, 6.755, 23.107], [8.747, 4.258, 20.865], [5.263, 0.09, 18.451], [8.748, 5.623, 19.386], [5.191, 2.871, 24.58], [6.864, 8.241, 20.49], [3.441, 4.167, 24.21], [1.707, 0.451, 19.396], [1.691, 2.871, 24.583], [6.942, 9.418, 24.208], [10.441, 0.388, 22.822], [6.941, 2.917, 22.626], [7.156, 6.875, 18.952], [5.194, 8.123, 24.578], [5.191, 0.063, 24.632], [5.261, 9.508, 20.363], [3.439, 2.916, 22.625], [1.599, 5.869, 19.363], [3.441, 9.417, 24.208], [8.588, 9.461, 20.609], [6.939, 4.167, 24.21], [10.484, 3.166, 20.486], [5.095, 1.877, 21.063], [2.72, 4.585, 18.11], [3.441, 0.389, 22.818], [7.777, 8.527, 15.738], [8.689, 6.753, 23.108], [10.445, 8.168, 22.622], [10.476, 10.001, 18.951], [8.967, 1.728, 20.607], [10.442, 9.415, 24.209], [1.828, 4.284, 20.657], [3.442, 5.64, 22.821], [6.791, 1.381, 19.277], [0.045, 1.628, 15.116], [1.691, 6.753, 23.106], [1.664, 6.985, 21.029], [5.142, 9.11, 16.997], [3.059, 7.228, 18.872], [8.692, 8.122, 24.579], [8.691, 0.064, 24.637], [6.906, 3.024, 20.383], [5.18, 4.109, 19.872], [5.154, 7.088, 21.022], [10.442, 2.915, 22.628], [8.532, 0.356, 19.009], [10.383, 8.463, 20.514], [3.587, 3.128, 20.52], [7.098, 9.404, 18.529], [5.192, 1.504, 23.107], [3.442, 8.166, 22.623], [1.691, 5.313, 24.633], [5.191, 5.313, 24.635], [6.649, 7.68, 17.162], [1.691, 1.503, 23.11], [8.692, 2.872, 24.583], [3.088, 2.122, 18.781], [3.314, 9.939, 18.827], [8.688, 5.313, 24.636], [6.94, 5.639, 22.82], [1.707, 9.48, 20.781], [6.945, 8.168, 22.622], [1.691, 8.121, 24.577], [6.944, 0.391, 22.82], [1.692, 0.062, 24.635], [3.536, 8.38, 20.481], [10.44, 4.167, 24.212], [10.476, 4.562, 18.878], [0.533, 2.155, 18.518], [10.405, 7.065, 19.033], [8.693, 1.504, 23.111], [10.439, 5.639, 22.822], [5.361, 1.421, 17.031], [5.1, 6.48, 16.762], [8.367, 6.874, 14.674], [3.204, 10.44, 12.152], [10.088, 7.321, 14.803], [6.527, 0.453, 15.42], [3.335, 7.773, 16.685], [8.705, 6.953, 21.001], [7.528, 4.095, 18.676], [2.727, 4.384, 9.73], [7.292, 7.718, 13.242], [9.916, 9.667, 15.692], [1.623, 1.729, 20.968], [8.932, 2.938, 16.079], [8.588, 5.28, 13.494], [5.55, 4.25, 17.451], [8.49, 0.89, 17.01], [7.752, 6.031, 16.249], [1.878, 3.041, 17.469]]}, "structure_after_r2SCAN": {"cell_angstrom": [10.5, 10.5, 30.0], "elements": "O O O O O O Si O O O O O Si Si O O Si O O Si O O Si Si O O O Si O Si Si O O O O O Si O O O Si O O Si Si Si O Si Si Si Si Si O O Si Si O O O O O Si O O Si O O O O O O O Hf O Hf Hf O Hf Hf Hf O Hf O O O O O O O Hf Hf O Hf Hf O O O O Hf O O O Hf O O O O Hf O O O O O Hf O O O Hf Hf Hf O Hf O O O Hf Hf O O O O O O O O O O Hf Hf O O O Hf O O O Ta O O Pb Pb O O Pb O Pb O Pb O Pb O O Ta", "tags": "1101110100001111010000111111010101100110101000101111100111111001100000012111212122221221212121112122112121121112211121111222212211221222212111221111111111111111111", "positions_angstrom": [[9.942, 6.512, 11.553], [1.844, 1.797, 16.115], [5.738, 10.232, 6.475], [5.277, 4.466, 13.343], [1.209, 4.307, 15.418], [4.26, 3.137, 9.06], [6.43, 6.566, 7.704], [1.291, 8.502, 12.117], [1.25, 0.537, 7.589], [0.655, 1.933, 5.468], [3.642, 8.702, 6.914], [6.142, 5.999, 9.225], [6.033, 3.03, 13.16], [5.091, 6.74, 10.202], [10.072, 1.324, 9.234], [5.579, 9.744, 12.665], [0.728, 7.141, 8.105], [2.236, 1.837, 9.671], [9.621, 7.134, 5.558], [8.644, 1.46, 8.443], [10.139, 5.967, 7.862], [3.02, 0.403, 5.796], [4.295, 5.655, 12.914], [1.665, 4.217, 13.887], [8.564, 1.206, 11.461], [9.138, 3.933, 11.225], [0.551, 0.484, 11.844], [1.658, 10.048, 12.554], [0.461, 9.756, 5.363], [5.915, 8.14, 12.638], [0.999, 1.764, 8.625], [4.303, 5.667, 11.197], [2.16, 6.698, 7.452], [0.892, 7.455, 9.688], [6.726, 3.094, 11.7], [4.944, 6.432, 6.989], [1.363, 0.512, 5.972], [7.83, 2.517, 9.366], [2.124, 2.667, 13.628], [7.773, 0.113, 8.217], [3.928, 1.602, 9.407], [8.379, 9.39, 6.046], [6.996, 2.76, 14.395], [7.14, 9.61, 7.103], [4.124, 10.233, 6.853], [3.674, 7.267, 7.624], [4.95, 1.762, 13.091], [10.28, 2.947, 6.453], [0.122, 7.91, 11.103], [9.484, 10.454, 11.964], [1.326, 1.582, 14.591], [8.107, 2.686, 10.977], [9.54, 9.115, 10.929], [0.056, 8.493, 7.509], [9.87, 8.713, 6.056], [4.64, 0.475, 12.142], [2.844, 5.274, 13.466], [1.692, 10.516, 14.13], [4.689, 7.188, 13.26], [9.057, 9.959, 13.392], [0.553, 4.556, 12.801], [9.252, 5.818, 6.506], [8.962, 2.128, 6.991], [5.848, 7.838, 11.037], [9.636, 5.088, 12.287], [9.746, 4.379, 5.862], [3.961, 7.389, 9.219], [6.796, 8.162, 7.767], [7.65, 5.815, 6.911], [4.055, 0.388, 8.346], [0.745, 3.134, 7.768], [4.802, 1.046, 10.632], [4.981, 6.979, 22.672], [8.599, 4.524, 20.25], [5.081, 0.273, 18.114], [8.513, 5.838, 18.7], [4.98, 3.095, 24.145], [6.668, 8.426, 20.12], [3.23, 4.391, 23.775], [1.47, 0.672, 18.979], [1.481, 3.095, 24.147], [6.732, 9.642, 23.772], [10.231, 0.612, 22.386], [6.73, 3.141, 22.19], [6.832, 6.994, 18.642], [4.983, 8.347, 24.143], [4.98, 0.287, 24.197], [5.069, 9.725, 19.99], [3.229, 3.14, 22.19], [1.417, 6.137, 18.884], [3.231, 9.641, 23.772], [8.401, 9.686, 20.265], [6.728, 4.391, 23.775], [10.27, 3.381, 20.074], [4.87, 2.093, 20.599], [2.528, 4.905, 17.59], [3.231, 0.613, 22.383], [7.796, 8.603, 15.554], [8.479, 6.977, 22.673], [10.234, 8.391, 22.186], [10.26, 10.134, 18.542], [8.693, 1.953, 20.327], [10.231, 9.639, 23.774], [1.573, 4.523, 20.167], [3.232, 5.864, 22.386], [6.604, 1.569, 18.875], [-0.258, 1.777, 14.548], [1.48, 6.977, 22.67], [1.453, 7.212, 20.572], [4.974, 9.244, 16.663], [2.874, 7.492, 18.417], [8.481, 8.346, 24.144], [8.48, 0.288, 24.202], [6.698, 3.232, 19.942], [4.962, 4.315, 19.406], [4.927, 7.311, 20.595], [10.232, 3.139, 22.193], [8.369, 0.562, 18.73], [10.169, 8.631, 20.089], [3.366, 3.368, 20.125], [6.936, 9.575, 18.194], [4.982, 1.728, 22.672], [3.232, 8.39, 22.188], [1.48, 5.537, 24.198], [4.98, 5.537, 24.199], [6.5, 7.865, 16.889], [1.48, 1.727, 22.674], [8.482, 3.096, 24.147], [2.751, 2.462, 18.4], [3.13, 10.23, 18.454], [8.477, 5.537, 24.201], [6.729, 5.863, 22.385], [1.489, 9.704, 20.361], [6.734, 8.392, 22.187], [1.48, 8.345, 24.142], [6.733, 0.615, 22.384], [1.482, 0.286, 24.2], [3.326, 8.631, 20.068], [10.23, 4.391, 23.776], [10.407, 4.699, 18.184], [0.17, 2.283, 18.278], [10.2, 7.228, 18.551], [8.483, 1.728, 22.676], [10.228, 5.863, 22.387], [5.155, 1.574, 16.643], [5.112, 6.59, 16.249], [8.507, 6.936, 14.7], [3.157, 10.37, 12.082], [10.201, 7.424, 14.666], [6.477, 0.535, 15.198], [3.255, 7.824, 16.194], [8.524, 7.162, 20.508], [7.304, 4.187, 18.161], [2.661, 4.382, 9.833], [7.266, 7.628, 13.249], [9.843, 9.901, 15.502], [1.432, 1.946, 20.566], [8.808, 3.104, 15.818], [8.624, 5.318, 13.492], [5.255, 4.265, 17.015], [8.341, 1.007, 16.671], [8.098, 6.198, 16.405], [1.464, 3.407, 17.216]]}, "run_times": ["melt and quench of 2 cells with the learned potential PET-MAD, 64 runs (163 atoms): 2,686 to 6,185 s each on 4 vCPUs (AMD EPYC).", "r²SCAN relaxation, 128 runs (163 atoms): 104 to 767 s each on 16 vCPUs (AMD EPYC, Intel Xeon).", "HSE06 single point, 4 runs (163 atoms): 394 to 766 s each on 16 vCPUs (AMD EPYC, Intel Xeon)."]}